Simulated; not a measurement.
{"formula": "Mg2TeSe", "space_group": "P3m1", "property": "dielectric response", "method": {"name": "r²SCAN perturbation theory for the field, and r²SCAN+rVV10 finite displacements for the vibrations, at 0 K", "program": "dft", "known_error": "In our tests against measurements, in r²SCAN, electronic permittivities of main-group and closed-shell compounds were typically 4% too high (65 crystals), and static ones under 20 were 4% off (85, mostly measured at room temperature)."}, "notes": ["The indices and the reflectance, at normal incidence, hold well below the gap and above the vibrations, and the polarisability is by Clausius and Mossotti's relation. A single permittivity is a mean over directions, and the single index and the reflectance follow from the mean electronic permittivity. The principal indices are listed lowest first, and the birefringence is their spread.", "Tensors have x along a and y in the plane of a and b, and a Born tensor is that of the atom at its site's listed position, with a row for each direction of the field. An element's sites are numbered in the structure's order.", "The listed frequencies are harmonic, at Γ and transverse, with each degenerate set given once. Stability away from Γ wasn't calculated.", "The static permittivity is for a cell that keeps its shape, so it leaves out any part from a piezoelectric strain.", "The values leave out spin–orbit coupling.", "The remaining notes are on the crystal's structure and ground state.", "The gap in r²SCAN+rVV10 is typically 20 to 30% too narrow, by our tests.", "With spin–orbit coupling a gap in r²SCAN+rVV10 is usually too narrow, so it needn't be nearer the real one than the gap without."], "caution": "The crystal's structure or ground state is in some doubt; see the notes after the results.", "structure": {"cell": {"a": 4.38, "c": 7.116}, "sites": [["Mg", "1a", 0, 0, 0], ["Mg", "1b", "1/3", "2/3", 0.4598], ["Te", "1a", 0, 0, 0.6073], ["Se", "1b", "1/3", "2/3", 0.0989]], "relaxed_in": "r²SCAN+rVV10", "starting_structure": "a calculated one from the Alexandria database"}, "values": {"static_permittivity": 7.15, "electronic_permittivity": 4.67, "ionic_permittivity": 2.49, "refractive_index": 2.16, "principal_refractive_indices": [2.152, 2.152, 2.176], "birefringence": 0.024, "reflectance_below_the_gap": 0.135, "electronic_polarisability_Å3_per_formula_unit": 15.5, "static_permittivity_tensor": [[6.97, 0, 0], [0, 6.97, 0], [0, 0, 7.53]], "electronic_permittivity_tensor": [[4.63, 0, 0], [0, 4.63, 0], [0, 0, 4.74]], "born_charges_e": [{"site": "Mg1", "mean": 2.0, "tensor": [[1.92, 0, 0], [0, 1.92, 0], [0, 0, 2.15]]}, {"site": "Mg2", "mean": 1.83}, {"site": "Te", "mean": -1.83, "tensor": [[-1.78, 0, 0], [0, -1.78, 0], [0, 0, -1.92]]}, {"site": "Se", "mean": -2.0, "tensor": [[-1.97, 0, 0], [0, -1.97, 0], [0, 0, -2.06]]}], "infrared_active_frequencies_cm-1": [49, 144, 238, 247, 259, 299], "permittivity_that_each_adds": [0.0, 0.0, 0.8, 0.6, 0.96, 0.13], "other_optical_frequencies_cm-1": [], "highest_polar_longitudinal_frequency_cm-1": 327}, "ground_state": {"method": "r²SCAN+rVV10", "program": "dft", "energy_above_hull_meV_per_atom": 35, "magnetic_order": "none"}, "notes_on_the_results": {"notes": ["Of the 2.49 that the ions add to the mean permittivity, 0.96 comes from the vibration at 259 cm⁻¹ (kinetic energy 84% Mg and 15% Te), 0.80 from that at 238 cm⁻¹ (86% Mg) and 0.60 from that at 247 cm⁻¹ (77% Mg and 23% Se). The polar vibrations' mean frequency, weighted by what each adds and taken over inverse squares, is 250 cm⁻¹.", "The lowest optical vibration's kinetic energy is 45% Se, 35% Te and 20% Mg, and the highest one's 92% Mg.", "The remaining notes are on the crystal's structure and ground state.", "Another structure of this formula, one from Alexandria in space group I-42d, lies 12 meV per atom below the crystal."]}, "run_times": {"this_property": ["r²SCAN+rVV10 finite-difference Γ-point phonons with their ground state (4 atoms, 144 k-points): 16 s on 16 vCPUs (AMD EPYC).", "r²SCAN DFPT permittivity and Born charges with their ground state (4 atoms, 144 k-points, further k-points of its own for the field's response): 37 s on 4 vCPUs (AMD EPYC).", "Together these used 6.7 vCPU-minutes."]}}